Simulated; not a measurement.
{"formula": "ZrSiO4", "space_group": "I4_1/a", "property": "infrared spectrum", "method": {"name": "r²SCAN, from the harmonic vibrations at Γ and the Born charges", "program": "dft", "known_error": "In our tests of r²SCAN on 200 measured infrared and Raman lines of 41 crystals, half of the frequencies were within 1.6% and nine in ten within 7%, soft ones worst, but no intensity was compared with a measurement."}, "notes": ["By symmetry, the optical modes are 3Ag + 5Bg + 5Eg, seen in Raman spectra alone; 4Au + 4Eu, seen in infrared spectra alone; and 3Bu, seen in neither.", "The lines are at their harmonic, transverse frequencies. Stability away from Γ wasn't calculated. Only some are described one by one, mostly the strongest. Intensities are areas, averaged over directions and for a mole of the formula as it's written. A relative one has the largest as 100, and is null where symmetry forbids the line. Brackets give the direction of the field that is absorbed. Only the main shares of the kinetic energy are given. A line with no motion named may still stretch bonds.", "The remaining notes are on the crystal's structure and ground state.", "The measured crystal that matches it was made under high pressure, and may be only metastable at normal pressure.", "A real form can lie above another if it is made at high pressure or temperature. DFT can also misrank two forms, as r²SCAN puts rutile above anatase, and hcp Co above bcc.", "The gap in r²SCAN is typically 20 to 30% too narrow, by our tests."], "structure": {"origin_choice": 2, "cell": {"a": 4.739, "c": 10.534}, "sites": [["Zr", "4a", 0, 0.25, 0.125], ["Si", "4b", 0, 0.25, 0.625], ["O", "16f", 0.157, 0.0087, 0.2977]], "relaxed_in": "r²SCAN", "starting_structure": "a measured one from the Crystallography Open Database"}, "values": {"infrared_active_lines": 8, "strongest_line_cm-1": 847, "its_intensity_km_per_mol": 2476, "total_intensity_km_per_mol": 6468, "highest_polar_longitudinal_frequency_cm-1": 1023, "lines": [{"frequency_cm-1": 200, "symmetry": "Eg", "relative_intensity": null, "raman_active": true, "kinetic_energy": "Zr 88%"}, {"frequency_cm-1": 241, "symmetry": "Eu (⊥ c)", "relative_intensity": 35, "raman_active": false, "kinetic_energy": "O 76%, Zr 24%"}, {"frequency_cm-1": 264, "symmetry": "Au (∥ c)", "relative_intensity": 15, "raman_active": false, "kinetic_energy": "Zr 49%, O 27%, Si 24%", "motion": "stretches Zr–O"}, {"frequency_cm-1": 360, "symmetry": "Eu (⊥ c)", "relative_intensity": 29, "raman_active": false, "kinetic_energy": "O 64%, Zr 22%", "motion": "stretches Zr–O"}, {"frequency_cm-1": 360, "symmetry": "Au (∥ c)", "relative_intensity": 18, "raman_active": false, "kinetic_energy": "O 77%, Si 22%", "motion": "bends SiO₄ groups"}, {"frequency_cm-1": 496, "symmetry": "Eu (⊥ c)", "relative_intensity": 24, "raman_active": false, "kinetic_energy": "O 68%, Si 27%", "motion": "bends SiO₄ groups"}, {"frequency_cm-1": 597, "symmetry": "Au (∥ c)", "relative_intensity": 20, "raman_active": false, "kinetic_energy": "O 87%", "motion": "bends SiO₄ groups"}, {"frequency_cm-1": 794, "symmetry": "Au (∥ c)", "relative_intensity": 20, "raman_active": false, "kinetic_energy": "O 74%, Si 26%", "motion": "stretches Si–O antisymmetrically"}, {"frequency_cm-1": 847, "symmetry": "Eu (⊥ c)", "relative_intensity": 100, "raman_active": false, "kinetic_energy": "O 57%, Si 43%", "motion": "stretches Si–O antisymmetrically"}, {"frequency_cm-1": 890, "symmetry": "Eg", "relative_intensity": null, "raman_active": true, "kinetic_energy": "O 67%, Si 33%", "motion": "stretches Si–O antisymmetrically"}], "all_absorbing_lines_cm-1": [241, 264, 360, 360, 496, 597, 794, 847], "their_relative_intensities": [35, 15, 29, 18, 24, 20, 20, 100]}, "ground_state": {"method": "r²SCAN", "program": "dft", "energy_above_hull_meV_per_atom": 69, "magnetic_order": "none"}, "notes_on_the_results": {"notes": ["The Born charges, as means over directions and each element's atoms, are 5.10 for Zr, 3.94 for Si and −2.26 for O.", "The remaining notes are on the crystal's structure and ground state.", "The crystal lies 69 meV per atom above another structure of this formula, a measured one (COD 9002555) in space group I4_1/amd."]}, "run_times": {"this_property": ["r²SCAN DFPT Γ-point phonons, permittivity and Born charges with their ground state (12 atoms, 75 k-points): 36 s on 16 vCPUs (AMD EPYC)."]}}